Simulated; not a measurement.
{"formula": "Y2GeO5", "space_group": "Pnma", "property": "phonon spectrum", "method": {"name": "harmonic phonons by finite displacements in r²SCAN", "program": "The DFT code for the forces and phonopy 4.13 for the interpolation, with our own scripts for the force constants and sums", "known_error": "In our tests of r²SCAN on insulators without moments, the highest optical frequency at Γ, without any longitudinal shift, was typically 1.3% from the measured one (91 crystals) and the entropy at 298 K 1.2% (62), with nine in ten within about 6 and 4%, but one soft polar mode was 30% too low."}, "notes": ["The force constants are from frozen waves at 8 distinct wavevectors, on a superlattice that is at least 7 Å across.", "The LO–TO splitting is from Born charges and ε∞ found by perturbation theory with r²SCAN.", "The optical frequencies at Γ are without the shift of the longitudinal modes.", "On a superlattice under 10 Å across the displacements may be off by 5% or more, since it has few of the long waves on which they rest.", "The sums over the modes are given whether or not the crystal survives to each temperature, and leave out anharmonicity and thermal expansion.", "An instability between the calculated wavevectors could be missed, as could a weak one to a uniform strain.", "The Debye temperature is that of a Debye spectrum with the same mean frequency, and can lie far from the usual one, which rests on the sound waves.", "The dispersion's lines are in the reciprocal axes of the conventional cell, and run from Γ up to the wave that doubles the primitive cell. A point with * is interpolated, which is least sure for the lowest branches, and can make a real mode imaginary. At ζ = 0 the longitudinal modes have their shift for that direction. On a superlattice under 10 Å across, a low mode with * can be off by half or more, as one was in our test of HfVGe. Only the lowest and the highest modes are listed, and … stands for the rest.", "Wavevectors q are in the reciprocal axes of the conventional cell.", "The remaining notes are on the crystal's structure and ground state.", "The gap in r²SCAN is typically 20 to 30% too narrow, by our tests."], "structure": {"cell": {"a": 10.272, "b": 3.696, "c": 11.009}, "sites": [["Y", "4c", 0.107, 0.25, 0.2189], ["Y", "4c", 0.1365, 0.25, 0.5552], ["Ge", "4c", 0.1781, 0.25, 0.877], ["O", "4c", 0.0123, 0.25, 0.8437], ["O", "4c", 0.224, 0.25, 0.0352], ["O", "4c", 0.2609, 0.25, 0.7305], ["O", "4c", 0.2689, 0.25, 0.3794], ["O", "4c", 0.4918, 0.25, 0.1049]], "relaxed_in": "r²SCAN", "starting_structure": "a calculated one from the Alexandria database"}, "values": {"has_imaginary_modes": false, "highest_frequency_cm-1": 839, "optical_frequencies_at_gamma_cm-1": [83, 94, 95, 102, 108, 110, 111, 129, 136, 141, 142, 142, 142, 145, 146, 151, 159, 166, 171, 172, 176, 181, 182, 202, 206, 222, 223, 230, 233, 235, 236, 238, 245, 253, 259, 269, 272, 287, 289, 294, 298, 303, 311, 319, 330, 332, 338, 347, 352, 356, 360, 368, 371, 372, 374, 382, 387, 388, 395, 396, 401, 407, 434, 435, 453, 459, 459, 466, 476, 476, 494, 499, 517, 520, 521, 536, 553, 636, 646, 647, 658, 658, 659, 659, 678, 685, 702, 725, 727, 785, 804, 806, 826], "highest_longitudinal_frequency_at_gamma_cm-1": 839, "frequencies_at_zone_boundary_cm-1": {"q = (0, 0, 1/2)": [53, 53, 63, 63, 88, 88, 110, 110, 116, 116, 122, 122, 139, 139, 145, 145, 145, 145, 157, 157, 160, 160, 178, 178, 191, 191, 198, 198, 217, 217, 222, 222, 239, 239, 250, 250, 257, 257, 281, 281, 288, 288, 294, 294, 310, 310, 325, 325, 337, 337, 358, 358, 361, 361, 367, 367, 377, 377, 382, 382, 395, 395, 401, 401, 422, 422, 457, 457, 468, 468, 468, 468, 490, 490, 517, 517, 533, 533, 544, 544, 642, 642, 658, 658, 659, 659, 681, 681, 710, 710, 735, 735, 790, 790, 822, 822], "q = (1/2, 0, 0)": [56, 56, 65, 65, 90, 90, 109, 109, 109, 109, 111, 111, 129, 129, 146, 146, 156, 156, 164, 164, 171, 171, 172, 172, 186, 186, 197, 197, 206, 206, 238, 238, 243, 243, 251, 251, 258, 258, 269, 269, 288, 288, 295, 295, 315, 315, 321, 321, 347, 347, 350, 350, 351, 351, 368, 368, 380, 380, 381, 381, 394, 394, 414, 414, 435, 435, 447, 447, 459, 459, 476, 476, 493, 493, 519, 519, 520, 520, 551, 551, 643, 643, 658, 658, 659, 659, 679, 679, 693, 693, 724, 724, 797, 797, 834, 834], "q = (1/2, 0, 1/2)": [65, 65, 81, 81, 84, 84, 94, 94, 115, 115, 135, 135, 136, 136, 139, 139, 152, 152, 162, 162, 166, 166, 172, 172, 180, 180, 186, 186, 216, 216, 228, 228, 250, 250, 253, 253, 261, 261, 269, 269, 288, 288, 298, 298, 304, 304, 323, 323, 344, 344, 352, 352, 357, 357, 368, 368, 377, 377, 385, 385, 397, 397, 410, 410, 429, 429, 444, 444, 468, 468, 469, 469, 490, 490, 521, 521, 530, 530, 544, 544, 647, 647, 658, 658, 659, 659, 680, 680, 706, 706, 714, 714, 797, 797, 830, 830], "q = (0, 1/2, 1/2)": [111, 111, 133, 133, 137, 137, 144, 144, 152, 152, 156, 156, 165, 165, 173, 173, 181, 181, 181, 181, 201, 201, 209, 209, 228, 228, 230, 230, 243, 243, 246, 246, 248, 248, 268, 268, 269, 269, 276, 276, 292, 292, 295, 295, 302, 302, 321, 321, 328, 328, 331, 331, 351, 351, 360, 360, 362, 362, 376, 376, 407, 407, 407, 407, 444, 444, 444, 444, 461, 461, 474, 474, 491, 491, 495, 495, 531, 531, 543, 543, 587, 587, 590, 590, 666, 666, 676, 676, 736, 736, 745, 745, 777, 777, 783, 783], "q = (0, 1/2, 0)": [112, 112, 125, 125, 134, 134, 151, 151, 153, 153, 154, 154, 159, 159, 168, 168, 181, 181, 192, 192, 205, 205, 207, 207, 228, 228, 233, 233, 239, 239, 248, 248, 251, 251, 264, 264, 277, 277, 280, 280, 293, 293, 294, 294, 306, 306, 314, 314, 329, 329, 332, 332, 351, 351, 354, 354, 369, 369, 374, 374, 398, 398, 413, 413, 434, 434, 442, 442, 462, 462, 475, 475, 488, 488, 492, 492, 545, 545, 558, 558, 572, 572, 587, 587, 667, 667, 674, 674, 736, 736, 745, 745, 777, 777, 783, 783], "q = (1/2, 1/2, 0)": [123, 123, 123, 123, 137, 137, 137, 137, 153, 153, 153, 153, 166, 166, 166, 166, 183, 183, 183, 183, 206, 206, 206, 206, 229, 229, 229, 229, 247, 247, 247, 247, 261, 261, 261, 261, 277, 277, 277, 277, 291, 291, 291, 291, 310, 310, 310, 310, 332, 332, 332, 332, 357, 357, 357, 357, 371, 371, 371, 371, 404, 404, 404, 404, 437, 437, 437, 437, 468, 468, 468, 468, 491, 491, 491, 491, 554, 554, 554, 554, 579, 579, 579, 579, 671, 671, 671, 671, 740, 740, 740, 740, 780, 780, 780, 780], "q = (1/2, 1/2, 1/2)": [123, 123, 123, 123, 141, 141, 141, 141, 154, 154, 154, 154, 166, 166, 166, 166, 184, 184, 184, 184, 205, 205, 205, 205, 226, 226, 226, 226, 240, 240, 240, 240, 264, 264, 264, 264, 274, 274, 274, 274, 290, 290, 290, 290, 314, 314, 314, 314, 329, 329, 329, 329, 358, 358, 358, 358, 371, 371, 371, 371, 403, 403, 403, 403, 444, 444, 444, 444, 466, 466, 466, 466, 493, 493, 493, 493, 539, 539, 539, 539, 588, 588, 588, 588, 671, 671, 671, 671, 740, 740, 740, 740, 780, 780, 780, 780]}, "dispersion_cm-1": {"(ζ, 0, 0)": {"ζ = 0": [0, 0, 0, 83, 94, 95, 102, 108, 110, 111, 129, 136, 142, 142, 142, 143, 145, "…", 732, 785, 806, 826, 839], "ζ = 1/4*": [29, 33, 52, 80, 91, 93, 93, 105, 111, 112, 116, 134, 135, 136, 140, "…", 728, 789, 803, 829, 838], "ζ = 1/2": [56, 56, 65, 65, 90, 90, 109, 109, 109, 109, 111, 111, 129, 129, 146, 146, 156, 156, 164, 164, 171, 171, 172, 172, 186, 186, 197, 197, 206, 206, "…", 679, 679, 693, 693, 724, 724, 797, 797, 834, 834]}, "(0, ζ, 0)": {"ζ = 0": [0, 0, 0, 83, 94, 95, 102, 108, 110, 111, 129, 136, 141, 142, 142, 143, 145, "…", 727, 785, 804, 806, 826], "ζ = 1/4*": [81, 91, 104, 112, 112, 114, 120, 131, 132, 134, 135, 144, 150, 151, 152, "…", 745, 785, 788, 789, 795], "ζ = 1/2": [112, 112, 125, 125, 134, 134, 151, 151, 153, 153, 154, 154, 159, 159, 168, 168, 181, 181, 192, 192, 205, 205, 207, 207, 228, 228, 233, 233, 239, 239, "…", 674, 674, 736, 736, 745, 745, 777, 777, 783, 783]}, "(0, 0, ζ)": {"ζ = 0": [0, 0, 0, 83, 94, 95, 102, 108, 110, 111, 129, 136, 141, 142, 142, 143, 146, "…", 736, 785, 804, 806, 830], "ζ = 1/4*": [27, 33, 50, 74, 87, 95, 98, 112, 114, 115, 124, 138, 139, 139, 141, "…", 736, 786, 796, 814, 828], "ζ = 1/2": [53, 53, 63, 63, 88, 88, 110, 110, 116, 116, 122, 122, 139, 139, 145, 145, 145, 145, 157, 157, 160, 160, 178, 178, 191, 191, 198, 198, 217, 217, "…", 681, 681, 710, 710, 735, 735, 790, 790, 822, 822]}}, "density_of_states": {"bin_width_cm-1": 50, "percent_of_modes": [0, 3, 10, 11, 10, 11, 8, 11, 6, 5, 6, 4, 2, 4, 4, 3, 1]}, "mean_frequency_cm-1": 362, "mean_frequency_by_element_cm-1": {"Y": 191, "Ge": 291, "O": 444}, "debye_temperature_of_the_mean_frequency_K": 694, "widest_gap_cm-1": 27, "branch_groups": [{"branches": 92, "range_cm-1": [0, 750], "kinetic_energy_percent": {"O": 61, "Y": 26, "Ge": 13}}, {"branches": 4, "range_cm-1": [777, 839], "kinetic_energy_percent": {"O": 91}}], "zero_point_energy_meV_per_atom": 67.3, "vibrational_free_energy_meV_per_atom": {"50 K": 67, "100 K": 66, "200 K": 58, "298 K": 43, "600 K": -40, "1000 K": -206}, "vibrational_entropy_J_per_K_mol_atoms": {"50 K": 0.8, "100 K": 3.9, "200 K": 11.6, "298 K": 18.5, "600 K": 33.4, "1000 K": 45.5}, "isochoric_heat_capacity_J_per_K_mol_atoms": {"50 K": 2.2, "100 K": 7.3, "200 K": 15.1, "298 K": 19.0, "600 K": 23.1, "1000 K": 24.2}, "isochoric_specific_heat_at_298_K_J_per_g_K": 0.461, "mean_on_site_force_constant_N_per_m": {"Y": 228, "Ge": 494, "O": 216}, "rms_displacement_along_one_axis_at_298_K_Å": {"Y": 0.064, "Ge": 0.058, "O": 0.076}, "rms_displacement_along_one_axis_at_0_K_Å": {"Y": 0.034, "Ge": 0.033, "O": 0.054}, "rms_displacement_by_axis_at_298_K_Å": {"Y": {"a": 0.066, "b": 0.059, "c": 0.066}, "Ge": {"a": 0.057, "b": 0.062, "c": 0.056}, "O": {"a": 0.078, "b": 0.071, "c": 0.08}}}, "ground_state": {"method": "r²SCAN", "program": "dft", "energy_above_hull_meV_per_atom": 0, "magnetic_order": "none"}, "notes_on_the_results": {"notes": ["The zone's boundary is listed only where a wave doubles the cell. The softest mode there has 52% of its kinetic energy on Y, 24% on Ge and 24% on O, and moves the atoms mostly along a."]}, "run_times": {"this_property": ["r²SCAN single point (32 atoms, 32 k-points): 28 s on 4 vCPUs (AMD EPYC).", "r²SCAN single point, 128 runs: from 11 s (32 atoms, 32 k-points) to 33 s (64 atoms, 16 k-points) on 16 vCPUs (AMD EPYC), summing to 45 min.", "r²SCAN DFPT permittivity and Born charges with their ground state (32 atoms, 24 k-points, further k-points of its own for the field's response): 27 s on 16 vCPUs (AMD EPYC).", "phonopy, phonon spectrum and thermal properties from given force constants (32 atoms): 6 s on 4 vCPUs (AMD EPYC).", "phonopy, phonon density of states from given force constants (32 atoms): 3 s on 4 vCPUs (AMD EPYC).", "phonopy, phonon dispersion from given force constants (32 atoms): 2 s on 4 vCPUs (AMD EPYC).", "Together these used 12 vCPU-hours."]}}